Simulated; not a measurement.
{"formula": "Ba2Ca(BO3)2", "space_group": "C2/m", "property": "point defect", "of": {"defect": "interstitial H"}, "method": {"name": "r²SCAN supercell at one k-point, searched from several starting structures in PBEsol, relaxed in VASP, given its energies by single points in our DFT code, corrected for its size, and set against HSE06's band edges", "program": "VASP 6.6.1 for the supercells' structures, with our DFT code for their energies, our DFT code for the band edges and the permittivity, and pydefect 0.10.1 for the correction", "known_error": "Hydrogen's levels were 0.07 eV from measured ones on average in eight semiconductors, though in wide gaps it came out deep where a shallow state is also seen; formation energies were 0.5 eV off for Schottky and Frenkel pairs, nearly all in halides, and a like calculation of neutral oxygen vacancies was 0.8 eV off. All those tests but the oxygen vacancies' had VASP's energies for the supercells, and not our DFT code's. The cells weren't relaxed again in our DFT code, which would usually change the energies only slightly."}, "notes": ["Charges from +1 to −1 were calculated, in a supercell of 66 atoms whose images lie 9.7 Å apart. There, at one mean-value k-point, away from Γ, VASP relaxed eleven defect structures with PBEsol, and then, with r²SCAN, the best at each charge that the defect held. A relaxation stops, often at its first step in the second functional, once it is predicted to gain under 4 meV more in the first or 8 meV in the second, and that gain is counted. One that runs out of steps may have up to 50 meV left. The size correction (after Kumagai and Oba) uses a static permittivity of 10.9 to 13.0 by axis.", "Only its likeliest places were calculated, so a lower one may have been missed. Only the nearest neighbours are listed, so longer bonds may be left out. HSE06 often makes so wide a gap too narrow, by a few tenths of an eV or, in the widest, by over 2 eV, so levels may lie further from one edge or both than is given, and one just inside the true gap may be missed. The edges' error also passes into the formation energies of charged states, and of those with a shallow or localised carrier.", "The remaining notes are on the crystal's structure and ground state.", "The gap in r²SCAN is typically 20 to 30% too narrow, by our tests."], "values": {"host_band_gap_eV": 5.9, "stable_charges": [1, -1], "transition_levels": [{"charges": "+1/-1", "above_valence_band_eV": 3.57, "below_conduction_band_eV": 2.33}], "formation_energy_with_fermi_level_at_valence_band_top_eV": {"+1": -1.45, "-1": 5.68}, "formation_energy_with_fermi_level_in_mid_gap_eV": 1.49, "growth_for_these_energies": {"favours_the_defect": "most", "chemical_potentials_from_elements_at_0_K_eV": {"H": -0.71}, "in_equilibrium_with": ["H₂ gas at 1000 K and 1 bar"]}}, "structure": {"cell": {"a": 9.674, "b": 5.446, "c": 6.64, "beta": 119.52}, "sites": [["Ba", "4i", 0.2115, 0, 0.6843], ["Ca", "2a", 0, 0, 0], ["B", "4i", 0.4371, 0, 0.2449], ["O", "4i", 0.2771, 0, 0.1763], ["O", "8j", 0.0176, 0.2805, 0.2733]], "relaxed_in": "r²SCAN", "starting_structure": "a measured one from the Crystallography Open Database"}, "ground_state": {"method": "r²SCAN", "program": "our DFT code", "energy_above_hull_meV_per_atom": 0, "magnetic_order": "none"}, "notes_on_the_results": {"notes": ["Aligned by the mean electrostatic potential, HSE06's valence-band top lies 0.82 eV below r²SCAN's, and its conduction-band bottom 0.34 eV above r²SCAN's, whose gap is 4.73 eV with the supercell's settings. Unless it is said below, a deep level stays put while those edges move, so its depth changes by that edge's shift.", "The formation energies and levels are from single points in our DFT code with r²SCAN, at the same k-point, on the structures that VASP relaxed: the perfect cell's and the defect's at charges of +1, 0 and −1. The elements' energies are our DFT code's too, as the chemical potentials are. The structures, the spins and the orbitals that decide which states count are VASP's. So are r²SCAN's own gap and band edges above.", "The level (+1/−1) takes more than one electron at once (negative U), and there the charge 0 lies 1.25 eV higher.", "At a charge of +1, it has 1 O at 1.00 Å. At a charge of −1, it has 1 B at 1.35 Å.", "With the Fermi level at the valence-band top, the formation energy is 3.37 eV at a charge of 0. By these runs that charge is never stable.", "H₂ is taken as no richer than at 1000 K and 1 bar, and all else is at 0 K. Steam and hydrogen's other gaseous compounds are counted only as solids at 0 K, so in a crystal that hydrogen reduces easily the true formation energy is higher. With the Fermi level less than 1.45 eV above the valence-band top, or less than 0.22 eV below the conduction-band bottom, its energy is below zero, so it would form until it had pushed the Fermi level back."]}, "run_times": {"this_property": ["Our DFT code, r²SCAN single point, 5 runs: from 13 s (11 atoms, 60 k-points) to 38 s (67 atoms, 1 k-point, spin-polarised) on 4 vCPUs, summing to 2.3 min.", "Our DFT code, HSE06 single point (11 atoms, 36 k-points): 19 s on 16 vCPUs (AMD EPYC).", "Our DFT code, r²SCAN single point with band energies (11 atoms, 135 k-points, bands at 4 k-points): 17 s on 4 vCPUs (AMD EPYC).", "Our DFT code, r²SCAN DFPT Γ-point phonons, permittivity and Born charges with their ground state (11 atoms, 60 k-points, further k-points of its own for the field's response): 18 s on 16 vCPUs (AMD EPYC).", "pydefect, finite-size charge corrections, 11 runs: 2 to 3 s each on 4 vCPUs (AMD EPYC), summing to 30 s.", "Its runs, timed or not, include those on the perfect crystal, and any on an element, but not those behind its hull of competing phases."]}}